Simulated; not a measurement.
{"property": "hyperfine couplings of a paramagnetic defect, as ESR and ENDOR would see them", "host": "diamond", "formula": "C", "defect": "Tc on a site of C", "symbol": "Tc_C", "charge": 0, "spin_S": "1/2", "method": "Every coupling is calculated by DFT, and not measured, in the plane-wave PAW program VASP 6.6.1 (a patched build), with the tensors as in Szász, Hornos, Marsman and Gali (Phys. Rev. B 88, 075202). Each is under its method's name: the screened hybrid HSE06; DD-PBE0, an unscreened hybrid with a share of 1/ε∞ = 0.173 of exact exchange (with ε∞ from r²SCAN in our DFT code); the meta-GGA r²SCAN; or the GGA PBEsol. With less exact exchange a trapped carrier tends to spread further. The cell has 216 sites, on r²SCAN's lattice from our DFT code, with the Γ point alone, a cutoff of 400 eV and the PAW files C and Tc_sv_GW. The starting structure and the spin came from an earlier search over sites, shapes and spins, in r²SCAN and HSE06 in our DFT code. HSE06 relaxed it at that spin, aiming at forces under 0.05 eV/Å. Each method was then made self-consistent at that one structure and spin, from HSE06's orbitals. The contact term includes VASP's perturbative term for the core's polarisation at C and Tc, which VASP finds with a GGA's potential in every method. The calculation is scalar-relativistic, with no spin–orbit coupling, and so has no g shift and no orbital term. It has no vibrations either. Nuclear spins, moments and abundances are from EasySpin's table, after Stone (IAEA INDC(NDS)-0658 and 0650).", "lab_check": "For transition-metal guests' own nuclei, the method missed its check against 28 measured couplings: HSE06's median error in a coupling's size was 39%, with 8 within 30%. DD-PBE0's was 39%, r²SCAN's 51% and PBEsol's 48%. Even the 16 d³ and d⁵ ions of V to Fe, which have little orbital moment, were all too small in size in HSE06, by 30 to 57%. The 5 d⁷ and d⁸ ions of Co, Ni and Cu, whose orbital term is left out, were all too large, by 15 to 216%. For nuclei other than transition-metal guests' own, the method passed its check against 73 measured couplings of 45 centres: HSE06's median error in a coupling's size was 7%, with 65 within 30%. DD-PBE0's was 7%, r²SCAN's 10% and PBEsol's 19%. HSE06's median error in 16 measured quadrupole couplings' sizes was 8%, and 58 of 71 centres had the point group of their source's model. Signs weren't checked, and many of the measured values were read from abstracts or from others' tables. Another 8 measured centres have no finished calculation.", "known_error": "In tests in HSE06 on a few centres, the largest coupling of the atom with the most spin changed by up to 7% in a cell twice as large (5 centres, in SiC, AlN, Si₃N₄ and HfO₂), by up to 3% with a higher cutoff and finer grids (9 centres), and by under 1% when relaxed further (10). In the first two of those tests, weaker couplings changed by up to 11% and 6%. All of those were at the Γ point. For five more centres in smaller cells of InGaZnO₄, In₂O₃ and ZnO, three of them at a mean-value point, the higher cutoff and finer grids changed none by over 4%. In narrower gaps the spin reaches further, and the errors are larger: for Se⁺ in Si, in PBEsol, 512 sites on a mesh changed the nearest Si's coupling by about 20%, and a weaker one by over a factor of two. Each PAW file was tested on a few small radicals or free ions, against all-electron X2C in PySCF in the same functional, with the coupling's operator by our own code. Each isotope below has VASP's error in a for the worst test with s-like spin, and for the worst with pure p or d spin, whose a comes from polarisation alone, where there was such a test. Those errors are percentages of the all-electron HSE06 value, and a positive one lies on the side away from zero. With p or d spin, much of r²SCAN's and PBEsol's difference from HSE06 in a is this error in the core's treatment, so b and the atoms' spins compare the functionals more fairly. The field gradients weren't tested in that way. Quadrupole couplings of B, Zn, Ga, Ge and In may be somewhat off. Searching 47 defects again, with three times the random moves, found a state that was over 0.1 eV lower at 5 of their 154 stable charges (3%), all in oxides.", "definitions": "Couplings are for H = S·A·I, with the state's whole spin S, and include the sign of the isotope's magnetic moment. The isotropic part a is the contact term. The axial part b is half of the dipolar principal value of largest size, so an axial tensor has a + 2b along its axis and a − b across it. At g = 2, 28.0 MHz splits a line by 1 mT. Vzz is the electric field gradient's principal value of largest size, and η is |Vxx − Vyy|/|Vzz|. In the methods other than HSE06, b and Vzz are from the principal values whose axes lie nearest to HSE06's. An atom's spin is the net spin, in electrons, of all the space that is nearer to it than to any other atom, so a vacancy's is shared among its neighbours. The parts by angular momentum are those within its PAW sphere, which misses much of a diffuse orbital and can take in some of a neighbour's. Places are in Å from the defect's middle. They and the axes are in the Cartesian frame of the primitive cell below. A small v is a vacancy.", "notes": ["Spin lies in the d shell of Tc. Except in high-spin d⁵ and octahedral d³, the missing orbital term can change its couplings by up to a factor of three, or even their sign.", "A list of an atom's neighbours stops at twelve, so more can lie within its range of lengths."], "structure_in_HSE06": {"in_words": "One Tc lies on a 4-fold site of C, with 12 C at 1.83 to 2.59 Å.", "atoms_as_element_x_y_z_spin": ["Tc 0.00 0.00 0.00 0.78", "C -1.06 1.06 -1.05 0.01", "C 1.06 1.06 1.05 0.01", "C -1.05 -1.06 1.05 0.01", "C 1.05 -1.06 -1.05 0.01"]}, "spin_on_all_atoms_by_element": {"HSE06": {"C": 0.22, "Tc": 0.78}, "DD-PBE0": {"C": 0.23, "Tc": 0.77}, "r²SCAN": {"C": 0.24, "Tc": 0.76}, "PBEsol": {"C": 0.28, "Tc": 0.72}}, "isotopes": {"⁹⁹Tc": {"I": "9/2", "γ/2π_MHz/T": 9.629, "Q_barn": -0.129, "natural_abundance_percent": 0.0, "tests_on_radicals": {"with pure d spin": {"all_electron_a_in_HSE06_MHz": -621, "VASP's_error_percent": {"HSE06": 1, "r²SCAN": 2, "PBEsol": 0}}}}, "¹³C": {"I": "1/2", "γ/2π_MHz/T": 10.708, "natural_abundance_percent": 1.07, "tests_on_radicals": {"with s-like spin": {"all_electron_a_in_HSE06_MHz": 288, "VASP's_error_percent": {"HSE06": 1, "r²SCAN": 9, "PBEsol": 5}}, "with pure p spin": {"all_electron_a_in_HSE06_MHz": 83.2, "VASP's_error_percent": {"HSE06": 5, "r²SCAN": 40, "PBEsol": 19}}, "VASP's_error_in_b_in_HSE06_percent": 3}}}, "about_the_shells": "No symmetry was imposed on the runs. The approximate point group has those of the crystal's operations that keep the nearby atoms within 0.07 Å (0.2 Å in a flexible network, if its bonds match), and the main spins and their couplings within 15%, in HSE06 or on a mesh if one was run. Spins and tensors are averaged over it, since the supercell and its k-point often have less symmetry than the defect. Where they split like nuclei by more than that, the group found is too low. A shell is the nuclei of one element that lie about as far from the defect's middle and whose principal values match within about 5% of the largest, by symmetry or by chance. Its values are their mean, and its place, neighbours and axis are those of one of them. Only the defect's own atoms, those with the most spin and the most strongly coupled are given, and none that lies nearly as close to the defect's image in the next cell. The values are for one frozen structure, whose spin can be gathered on fewer atoms than ESR finds. A real centre that hops or tunnels between like distortions shows their average, and one on another of the host's sites may differ.", "approximate_point_group": "D2d", "shells": [{"nucleus": "⁹⁹Tc", "count": 1, "role": "the defect's own and the one with the most spin in HSE06", "place_Å": "0.00 0.00 0.00", "neighbours": "12 C at 1.83 to 2.59 Å", "spin_on_each_atom": {"HSE06": 0.782, "DD-PBE0": 0.769, "r²SCAN": 0.763, "PBEsol": 0.724}, "spin_in_its_sphere_in_HSE06": {"s": 0.006, "p": -0.003, "d": 0.752}, "isotropic_a_MHz": {"HSE06": -197, "DD-PBE0": -191, "r²SCAN": -186, "PBEsol": -118}, "core's_part_of_a_in_HSE06_MHz": -66.0, "axial_b_MHz": {"HSE06": 116, "DD-PBE0": 116, "r²SCAN": 103, "PBEsol": 116}, "principal_values_in_HSE06_MHz": [-313, -313, 34.7], "axis_of_b_in_HSE06": "0.00 1.00 0.00", "quadrupole_coupling_eQVzz/h_MHz": {"HSE06": -44.7, "DD-PBE0": -44.7, "r²SCAN": -42.4, "PBEsol": -44.5}, "η_in_HSE06": 0.0}, {"nucleus": "¹³C", "count": 4, "place_Å": "-1.82 0.01 -1.82", "from_the_nearest_atom_with_the_most_spin_Å": 2.57, "neighbours": "4 C at 1.51 to 1.56 Å", "spin_on_each_atom": {"HSE06": 0.023, "DD-PBE0": 0.023, "r²SCAN": 0.025, "PBEsol": 0.025}, "spin_in_its_sphere_in_HSE06": {"s": 0.005, "p": 0.013}, "isotropic_a_MHz": {"HSE06": 37.9, "DD-PBE0": 38.4, "r²SCAN": 42.2, "PBEsol": 41.0}, "core's_part_of_a_in_HSE06_MHz": -1.94, "axial_b_MHz": {"HSE06": 2.94, "DD-PBE0": 2.98, "r²SCAN": 3.17, "PBEsol": 3.11}, "principal_values_in_HSE06_MHz": [43.7, 35.0, 34.8], "axis_of_b_in_HSE06": "0.66 0.37 0.66"}, {"nucleus": "¹³C", "count": 4, "place_Å": "-1.05 1.06 -1.06", "from_the_nearest_atom_with_the_most_spin_Å": 1.83, "neighbours": "3 C at 1.50 to 1.51 Å and 1 Tc at 1.83 Å", "spin_on_each_atom": {"HSE06": 0.01, "DD-PBE0": 0.012, "r²SCAN": 0.011, "PBEsol": 0.017}, "spin_in_its_sphere_in_HSE06": {"s": -0.002, "p": -0.013}, "isotropic_a_MHz": {"HSE06": -15.2, "DD-PBE0": -14.1, "r²SCAN": -13.4, "PBEsol": -10.9}, "core's_part_of_a_in_HSE06_MHz": 2.78, "axial_b_MHz": {"HSE06": 0.68, "DD-PBE0": 0.72, "r²SCAN": 0.72, "PBEsol": 0.88}, "principal_values_in_HSE06_MHz": [-16.1, -15.6, -13.8], "axis_of_b_in_HSE06": "0.67 0.33 0.67"}, {"nucleus": "¹³C", "count": 8, "place_Å": "-1.83 1.83 -0.02", "from_the_nearest_atom_with_the_most_spin_Å": 2.59, "neighbours": "4 C at 1.50 to 1.56 Å", "spin_on_each_atom": {"HSE06": 0.007, "DD-PBE0": 0.007, "r²SCAN": 0.007, "PBEsol": 0.007}, "spin_in_its_sphere_in_HSE06": {"s": 0.001, "p": 0.004}, "isotropic_a_MHz": {"HSE06": 8.6, "DD-PBE0": 8.65, "r²SCAN": 9.21, "PBEsol": 9.0}, "core's_part_of_a_in_HSE06_MHz": -0.59, "axial_b_MHz": {"HSE06": 1.42, "DD-PBE0": 1.42, "r²SCAN": 1.47, "PBEsol": 1.42}, "principal_values_in_HSE06_MHz": [11.4, 7.34, 7.02], "axis_of_b_in_HSE06": "0.80 -0.57 -0.17"}, {"nucleus": "¹³C", "count": 4, "place_Å": "-2.70 0.89 -2.70", "from_the_nearest_atom_with_the_most_spin_Å": 3.92, "neighbours": "4 C at 1.52 to 1.55 Å", "spin_on_each_atom": {"HSE06": 0.004, "DD-PBE0": 0.004, "r²SCAN": 0.005, "PBEsol": 0.005}, "spin_in_its_sphere_in_HSE06": {"s": 0.001, "p": 0.002}, "isotropic_a_MHz": {"HSE06": 3.6, "DD-PBE0": 3.74, "r²SCAN": 4.03, "PBEsol": 4.19}, "core's_part_of_a_in_HSE06_MHz": -0.38, "axial_b_MHz": {"HSE06": 0.72, "DD-PBE0": 0.74, "r²SCAN": 0.8, "PBEsol": 0.83}, "principal_values_in_HSE06_MHz": [5.04, 2.92, 2.85], "axis_of_b_in_HSE06": "0.64 -0.41 0.64"}, {"nucleus": "¹³C", "count": 4, "place_Å": "3.58 0.00 -3.58", "from_the_nearest_atom_with_the_most_spin_Å": 5.06, "neighbours": "4 C at 1.52 to 1.54 Å", "spin_on_each_atom": {"HSE06": 0.001, "DD-PBE0": 0.001, "r²SCAN": 0.002, "PBEsol": 0.002}, "spin_in_its_sphere_in_HSE06": {"p": 0.001}, "isotropic_a_MHz": {"HSE06": 1.92, "DD-PBE0": 2.03, "r²SCAN": 2.35, "PBEsol": 2.5}, "core's_part_of_a_in_HSE06_MHz": -0.07, "axial_b_MHz": {"HSE06": 0.22, "DD-PBE0": 0.23, "r²SCAN": 0.26, "PBEsol": 0.26}, "principal_values_in_HSE06_MHz": [2.37, 1.73, 1.66], "axis_of_b_in_HSE06": "-0.68 -0.30 0.68"}, {"nucleus": "¹³C", "count": 8, "place_Å": "-2.68 0.89 0.89", "from_the_nearest_atom_with_the_most_spin_Å": 2.96, "neighbours": "4 C at 1.54 to 1.56 Å", "spin_on_each_atom": {"HSE06": 0.0, "DD-PBE0": 0.0, "r²SCAN": -0.001, "PBEsol": 0.0}, "spin_in_its_sphere_in_HSE06": {"p": -0.001}, "isotropic_a_MHz": {"HSE06": -1.1, "DD-PBE0": -1.04, "r²SCAN": -1.55, "PBEsol": -0.96}, "core's_part_of_a_in_HSE06_MHz": 0.15, "axial_b_MHz": {"HSE06": 0.67, "DD-PBE0": 0.66, "r²SCAN": 0.66, "PBEsol": 0.64}, "principal_values_in_HSE06_MHz": [-1.83, -1.71, 0.25], "axis_of_b_in_HSE06": "0.91 -0.29 -0.30"}, {"nucleus": "¹³C", "count": 4, "place_Å": "1.79 -3.58 -1.79", "from_the_nearest_atom_with_the_most_spin_Å": 4.38, "neighbours": "4 C at 1.53 to 1.55 Å", "spin_on_each_atom": {"HSE06": 0.0, "DD-PBE0": 0.0, "r²SCAN": 0.0, "PBEsol": 0.0}, "isotropic_a_MHz": {"HSE06": 1.0, "DD-PBE0": 1.05, "r²SCAN": 1.16, "PBEsol": 1.35}, "core's_part_of_a_in_HSE06_MHz": 0.0, "axial_b_MHz": {"HSE06": 0.23, "DD-PBE0": 0.23, "r²SCAN": 0.23, "PBEsol": 0.23}, "principal_values_in_HSE06_MHz": [1.46, 0.8, 0.73], "axis_of_b_in_HSE06": "-0.34 0.87 0.34"}], "agreement_between_methods": {"about": "Each is against HSE06. The overlap is 1 − Σ|s − s′|/Σ(|s| + |s′|) over all atoms, and is 1 where their spins are the same. The counts and the mean are over the shells above that have a principal value of 5 MHz or more in HSE06, and the mean is of the changes' sizes, in the principal value whose axis lies nearest to that of HSE06's largest.", "DD-PBE0": {"overlap_of_the_atoms'_spins": 0.99, "shells_with_the_same_sign_of_a": "5 of 5", "same_strongest_shell": true, "mean_change_in_the_largest_principal_value_percent": 3}, "r²SCAN": {"overlap_of_the_atoms'_spins": 0.98, "shells_with_the_same_sign_of_a": "5 of 5", "same_strongest_shell": true, "mean_change_in_the_largest_principal_value_percent": 9}, "PBEsol": {"overlap_of_the_atoms'_spins": 0.94, "shells_with_the_same_sign_of_a": "5 of 5", "same_strongest_shell": true, "mean_change_in_the_largest_principal_value_percent": 15}}, "host_crystal": {"space_group": "Fd-3m", "primitive_cell_Å": ["0.0000 1.7799 -1.7799", "-1.7799 -1.7799 0.0000", "0.0000 1.7799 1.7799"], "supercell_matrix": [[-3, 0, 3], [-3, 0, -3], [-3, -6, -3]], "nearest_image_Å": 10.7}, "run_times": ["a rough start in PBEsol or PBEsol+U, an HSE06 relaxation, and the couplings in HSE06 and then in the three other methods, in VASP (216 atoms): 4,925 s on 16 vCPUs (AMD EPYC)."]}